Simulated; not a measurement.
{"material": "amorphous Ti₆₃Ta₂₄La₁₃ oxide", "nominal_atomic_percent": {"La": 4.26, "O": 67.27, "Ta": 7.86, "Ti": 20.62}, "how_its_cells_were_made": "The learned potential PET-MAD-S 1.6 cooled 6 melts of about 99 atoms (starting temperature 2800 to 3900 K) at 62 to 85 K/ps, with its pressure corrected to DFT's, to 45% of their starting temperature, and then to 300 K in a few ps. VASP, in r²SCAN+rVV10 without spin, then relaxed each glass's atoms and volume at 0 K. Springs kept the hot anions from pairing. So fast a quench leaves more disorder than a real glass has, and the composition may really crystallise or unmix.", "cell": "Number 2 of 6. One cell's values scatter about the glass's.", "atoms_in_the_cell": {"La": 4, "O": 68, "Ta": 8, "Ti": 21}, "structure": {"method": "A learned potential's quench, last relaxed in r²SCAN+rVV10 by our DFT code.", "cubic_cell_side_angstrom": 10.748, "positions_angstrom": {"La": [[0.03, 3.79, 0.67], [10.27, 10.43, 0.05], [6.54, 2.04, 10.1], [4.92, 7.61, 4.16]], "O": [[7.8, 5.19, 6.75], [6.66, 9.19, 3.78], [3.2, 7.55, 7.64], [10.47, 1.53, 4.23], [4.79, 4.4, 8.92], [8.51, 3.13, 4.33], [6.09, 4.11, 5.47], [3.13, 1.88, 3.88], [5.42, 2.51, 7.14], [5.93, 8.56, 6.37], [3.91, 4.17, 2.8], [9.94, 0.71, 6.68], [10.48, 5.98, 7.72], [10.53, 3.7, 9.02], [5.73, 2.32, 3.67], [7.02, 6.73, 4.97], [0.97, 5.84, 1.31], [4.25, 9.8, 10.63], [1.86, 10.46, 10.69], [8.68, 9.75, 1.75], [5.56, 6.12, 7.28], [0.33, 8.59, 1.47], [2.89, 6.29, 4.17], [6.88, 4.65, 2.97], [4.15, 10.05, 7.83], [4.86, 6.69, 1.93], [5.26, 3.37, 0.91], [1.03, 5.04, 5.66], [8.99, 8.18, 10.29], [0.99, 3.61, 3.35], [9.49, 5.32, 4.71], [7.89, 8.82, 7.96], [3.2, 6.57, 10.33], [9.56, 9.57, 4.23], [7.92, 0.8, 3.37], [0.64, 7.64, 9.61], [4.81, 0.63, 5.46], [3.26, 1.32, 1.38], [9.75, 3.67, 6.75], [4.09, 1.63, 9.49], [6.6, 5.66, 0.31], [9.13, 7.52, 6.42], [7.6, 0.15, 6.09], [3.48, 9.06, 5.28], [7.48, 3.67, 8.66], [1.08, 2.67, 6.01], [8.29, 2.79, 1.28], [3.54, 3.87, 5.65], [6.31, 8.73, 1.01], [1.8, 10.39, 8.13], [0.35, 1.56, 1.53], [0.94, 8.14, 6.46], [8.1, 6.51, 8.67], [2.95, 8.3, 1.42], [8.74, 0.93, 9.47], [0.09, 7.35, 3.92], [1.81, 2.3, 8.26], [10.12, 9.65, 8.47], [5.3, 7.47, 9.47], [2.41, 4.83, 8.19], [1.91, 0.12, 5.69], [2.32, 3.61, 10.72], [4.37, 10.08, 2.89], [1.83, 10.54, 3.03], [8.66, 6.94, 1.99], [6.58, 0.27, 8.36], [9.26, 5.3, 10.4], [6.08, 1.02, 1.53]], "Ta": [[5.72, 10.35, 6.79], [9.7, 7.75, 8.54], [6.82, 10.1, 2.24], [2.6, 4.52, 4.17], [9.73, 8.3, 2.7], [8.55, 10.67, 7.89], [10.72, 6.7, 5.69], [1.62, 7.25, 0.43]], "Ti": [[8.16, 6.6, 0.17], [9.04, 0.39, 4.78], [9.02, 4.7, 8.36], [4.74, 7.95, 0.37], [0.95, 3.96, 7.53], [7.51, 2.59, 2.83], [1.16, 1.63, 3.09], [5.62, 5.05, 1.69], [4.46, 2.32, 2.25], [4.12, 6.31, 8.61], [3.15, 3.34, 9.26], [10.29, 3.53, 5.03], [6.13, 4.27, 7.44], [3.28, 0.03, 9.39], [1.06, 1.03, 6.95], [4.89, 2.65, 5.38], [7.2, 7.17, 6.91], [3.32, 10.69, 4.32], [2.5, 9.04, 6.89], [2.93, 10.23, 1.47], [7.62, 5.03, 4.76]]}}, "density": {"method": "The volume that VASP's r²SCAN+rVV10 gave after the learned potential's quench.", "known_error": "It was 4% from the measured density (root mean square) in 45 oxide glasses and dense films.", "g_per_cm3": 5.48}, "thermal_conductivity": {"method": "Calculated by the harmonic theory of Allen and Feldman, in r²SCAN+rVV10 without spin, by our plane-wave PAW DFT code. That relaxed the cell's atoms again at its volume, to 0.003 eV/Å, and found its force constants by perturbation theory, at 500 eV and Γ. They were interpolated to 4×4×4 wavevectors, with the long-ranged forces of the Born charges. A mode's diffusivity sums its couplings to the others by the heat flux, and we gave that sum's delta function a Gaussian's standard deviation of 1.2 meV, which is four spacings of the lower half of the modes. The modes have Bose–Einstein statistics, and the structure is frozen at every temperature. Anharmonicity, the long free paths of sound waves, any electrons' heat and a film's interfaces are left out.", "known_error": "It usually reads low, and it failed its check on films. For about 55 bulk oxide glasses at room temperature, it gave a median 0.8 of the measured value, and 0.65 to 1.1 for eight in ten. About a quarter of those were measured as diffusivities, which we multiplied by our own heat capacities. For 19 oxide and nitride films the median was 0.8 too, but that range was 0.5 to 1.6, and it predicted the changes between one laboratory's films no better than assuming none. In–Zn and In–Ga–Zn oxides read 0.45 to 0.75, and no oxide of Hf or Zr could be checked. Other temperatures are nearly unchecked, and the cold values can be much lower still, as Si₃N₄'s was at 100 K.", "at_300_k_w_per_m_k": 0.885, "along_x_y_and_z_at_300_k_w_per_m_k": [0.924, 0.896, 0.834], "by_temperature_w_per_m_k": {"100 K": 0.411, "150 K": 0.587, "200 K": 0.719, "250 K": 0.815, "300 K": 0.885, "400 K": 0.974, "500 K": 1.02, "600 K": 1.06}}, "dielectric_response": {"method": "Perturbation theory in r²SCAN+rVV10 by our DFT code, on a shifted 2×2×2 mesh, with the ions' part from the harmonic modes at Γ. One soft mode can dominate that part in a cell.", "known_error": "These weren't themselves checked against measurements. In 356 oxide cells both constants were a median 2% above those of a method in VASP, whose static constant erred by about 25% against measured oxides. That one was 1.6 to 1.8 times too high for five of nine films with much La or Zr, and only 0.4 to 0.6 of the four highest measured constants, those of Nb₂O₅, SrTa₂O₆, LaLuO₃ and a bismuth borate.", "electronic_dielectric_constant": 4.99, "static_dielectric_constant": 23.7, "mean_born_charges_e": {"La": 4.72, "O": -2.53, "Ta": 5.92, "Ti": 5.03}}, "run_times": ["r²SCAN+rVV10 relaxation, perturbation theory with a field and Allen–Feldman sums in our DFT code (101 atoms): 554 s on 16 vCPUs (AMD EPYC)."]}